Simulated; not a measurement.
{"formula": "Ca2Hf7O16", "space_group": "R-3", "property": "point defect", "of": {"defect": "interstitial Ca"}, "method": {"name": "HSE06 supercell at one k-point, with the atoms held where r²SCAN left them after a search in PBEsol, and corrected for its size", "program": "VASP 6.6.1, with our DFT code for the band gap and the permittivities, and pydefect 0.10.1 for the correction"}, "notes": ["Charges from +2 to −4 were calculated, in a supercell of 75 atoms whose images lie 9.5 Å apart. There, at one mean-value k-point, away from Γ, VASP relaxed 17 defect structures with PBEsol, and then, with r²SCAN, the best at each charge that the defect held. A relaxation stops, often at its first step in the second functional, once it is predicted to gain under 4 meV more in the first or 8 meV in the second, and that gain is counted. One that runs out of steps may have up to 50 meV left. The size correction (after Kumagai and Oba) uses a static permittivity of 18.3 to 18.9 by axis.", "A charge more negative than 0 would be unusual for this defect, and isn't counted.", "Only its likeliest places were calculated, so a lower one may have been missed. Only the nearest neighbours are listed, so longer bonds may be left out.", "The remaining notes are on the crystal's structure and ground state.", "The gap in r²SCAN is typically 20 to 30% too narrow, by our tests."], "caution": "Some of these results are doubtful; see the notes after them.", "structure": {"cell": {"a": 6.327, "c": 26.355}, "sites": [["Ca", "6c", 0, 0, 0.3333], ["Hf", "3a", 0, 0, 0], ["Hf", "18f", 0.0016, 0.3725, 0.8859], ["O", "6c", 0, 0, 0.238], ["O", "6c", 0, 0, 0.4263], ["O", "18f", 0.0076, 0.2882, 0.9596], ["O", "18f", 0.0135, 0.2876, 0.1361]], "relaxed_in": "r²SCAN", "starting_structure": "a calculated one from the Materials Project"}, "values": {"host_band_gap_eV": 5.98, "stable_charges": [2, 0], "further_charges_may_be_stable": true, "transition_levels": [{"charges": "+2/0", "above_valence_band_eV": 4.44, "below_conduction_band_eV": 1.54}]}, "ground_state": {"method": "r²SCAN", "program": "our DFT code", "energy_above_hull_meV_per_atom": 3, "magnetic_order": "none"}, "notes_on_the_results": {"notes": ["VASP then ran HSE06 on eight of the defect's structures and on the perfect cell, with the atoms held. Those are the states that were stable in r²SCAN or might become so, and the hybrid hasn't tested any other charge. The valence-band top is the perfect cell's highest level, moved by r²SCAN's step from its k-point to the true top, and the gap of 6.0 eV is HSE06's by our DFT code. These values leave out spin–orbit coupling, which hardly changes the ground state's gap.", "The study in r²SCAN has these doubts. At a charge of +1 the electron is loosely trapped. In our tests such ones came out up to 1.1 eV deeper than in HSE06, so that charge's energy and levels aren't settled. At a charge of −1, but for the move of the conduction-band bottom to HSE06's, electrons are bound hardly more deeply than in the perfect crystal, if at all, and may lie on the host. So that charge isn't counted. The closed shell at a charge of −2 came out unstable beside a stable open one, from whose structure it wasn't started. So a lower form or spin of it may have been missed, and its energy and levels aren't settled. Whether a charge more negative than 0 is stable isn't known, since that turns on an energy that this method can't give. The hybrid ran only on its structures, so a level beside a charge of −1 and −2 isn't settled here either.", "As the Fermi level rises through the gap, the defect's charge seems to go from +2 to 0, then −1, then −4. (+2/0) lies 4.44 eV above the valence-band top and 1.54 eV below the conduction-band bottom. It takes more than one electron at once (negative U), and there the charge +1 lies 0.13 eV higher. (0/−1) isn't settled, and came out 4.91 eV above the valence-band top and 1.07 eV below the conduction-band bottom. (−1/−4) isn't settled, and came out 5.00 eV above the valence-band top and 0.97 eV below the conduction-band bottom. It takes more than one electron at once (negative U), and there the charge −2 lies 0.20 eV higher and −3 lies 0.28 eV higher.", "Counting from the valence-band top, the study from r²SCAN's energies, in the same gap, has (+2/+1) at 4.34 eV; (+1/0) at 4.39 eV; (0/−1) at 4.81 eV; (−1/−4) at 4.96 eV. That study's energy at a charge of +1 isn't plain r²SCAN's, whose self-interaction tends to spread a carrier. The trapped electron's energy is taken from its orbital, as calculated in the same structure without that carrier. Not all of that study's levels are settled.", "At a charge of +2, it has 7 O at 2.17 to 2.50 Å. At a charge of 0, it has 7 O at 2.18 to 2.54 Å. At a charge of −1, with one unpaired electron and 76% of the atoms' spin on six Hf and two O, it has 7 O at 2.16 to 2.49 Å. At a charge of −4, it has 6 O at 2.18 to 2.21 Å.", "With self-interaction taken out, the study in r²SCAN traps an electron 1.64 eV from the conduction-band bottom, at a charge of +1. Methods can differ by half an eV or more on such a carrier, even on one structure.", "At a charge of −1 or −4 the defect has more electrons than its kind usually holds. The extra electrons may be trapped on the host's atoms beside it, and no run shows whether they would be lower if trapped far away.", "HSE06 often makes so wide a gap too narrow, by a few tenths of an eV or, in the widest, by over 2 eV, so levels may lie further from one edge or both than is given, and one just inside the true gap may be missed."], "on_the_method": {"known_error": "This sort of defect wasn't checked systematically, but donors' levels deeper than 0.1 eV were 0.3 eV from measured ones on average, and anion vacancies' 0.5 eV."}}, "run_times": {"this_property": ["Our DFT code, r²SCAN single point (25 atoms, 32 k-points): 12 s on 4 vCPUs (Intel Xeon 6975P-C).", "Our DFT code, HSE06 single point with band energies (25 atoms, 25 k-points, bands at 2 k-points): 86 s on 16 vCPUs (AMD EPYC).", "Our DFT code, r²SCAN single point with band energies (25 atoms, 81 k-points, bands at 4 k-points): 24 s on 4 vCPUs (Intel Xeon 6975P-C).", "Our DFT code, r²SCAN DFPT Γ-point phonons, permittivity and Born charges with their ground state (25 atoms, 32 k-points, further k-points of its own for the field's response): 3.0 min on 4 vCPUs (AMD EPYC 9R45).", "pydefect, finite-size charge corrections, 34 runs: 2 to 6 s each on 4 vCPUs, summing to 81 s.", "Its runs, timed or not, include those on the perfect crystal, and the semilocal search for the defect's structures."]}}